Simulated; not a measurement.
{"formula": "Ru2MnSi", "space_group": "Fm-3m", "property": "formation and cohesive energy", "units": {"formation energy": "eV per atom", "cohesive energy": "eV per atom"}, "notes": ["These energies are for 0 K, without zero-point motion, and without spin–orbit coupling unless their method names it.", "The starting structure is a calculated one from the Materials Cloud three-dimensional crystals database, as copied in the data set Massive Atomic Diversity, with 4 atoms in the primitive cell.", "Each ground state has the lowest of a few collinear magnetic orders, which needn't be the real crystal's.", "A method without structure_from relaxed the crystal itself. Its time sums all of its runs on this crystal, with any search of magnetic orders. A method with structure_from starts from that ground state, whose runs its time leaves out, and so does one with relaxed_again_from, which then relaxes the crystal by its own method. Runs on elements and free atoms, which many crystals share, are mostly left out too. Machines differ, so like runs' times can differ severalfold. K-points are counted before symmetry."], "calculated": {"learned potentials": [{"method": "MACE-MPA-0 (a learned potential that was trained on PBE), at its own relaxed structure and not DFT's", "program": "UPET 0.3.1; MACE 0.3.16; ASE 3.30", "values": {"formation energy": -0.457}, "vCPU_hours": 0.21, "longest_run": "The learned potentials MACE-MPA-0, PET-MAD, PET-OMat and PET-OMATPES, relaxation in each (4 atoms): 28 s on 4 vCPUs (AMD EPYC)", "time_is_shared_with": ["PET-OMATPES", "PET-OMat"]}, {"method": "PET-OMat (a learned potential that was trained on PBE), at its own relaxed structure and not DFT's", "program": "UPET 0.3.1; MACE 0.3.16; ASE 3.30", "values": {"formation energy": -0.444}, "vCPU_hours": 0.21, "longest_run": "The learned potentials MACE-MPA-0, PET-MAD, PET-OMat and PET-OMATPES, relaxation in each (4 atoms): 28 s on 4 vCPUs (AMD EPYC)", "time_is_shared_with": ["PET-OMATPES", "MACE-MPA-0"]}, {"method": "PET-OMATPES (a learned potential that was trained on r²SCAN), at its own relaxed structure and not DFT's", "program": "UPET 0.3.1; MACE 0.3.16; ASE 3.30", "notes": ["In our tests against r²SCAN, PET-OMATPES's formation energies were typically 0.05 eV too low for each Mn (with a scatter of 0.07)."], "values": {"formation energy": -0.585}, "vCPU_hours": 0.21, "longest_run": "The learned potentials MACE-MPA-0, PET-MAD, PET-OMat and PET-OMATPES, relaxation in each (4 atoms): 28 s on 4 vCPUs (AMD EPYC)", "time_is_shared_with": ["PET-OMat", "MACE-MPA-0"]}], "the local density approximation": [{"method": "LDA", "program": "our DFT code", "notes": ["Its PAW files were made for PBE, and in tests two programs' LDA formation energies typically differed by 0.01 eV per atom, and by 0.02 in oxides."], "values": {"formation energy": -0.387}, "magnetic_order": "antiferromagnetic", "vCPU_hours": 0.2, "longest_run": "Our DFT code, LDA single point (16 atoms, 216 k-points, spin-polarised, light settings): 15 s on 4 vCPUs (Intel Xeon)"}], "GGAs": [{"method": "AM05", "program": "VASP 6.6.1", "values": {"formation energy": -0.487}, "magnetic_order": "antiferromagnetic", "notes_on_the_results": {"notes": ["Its formation energy is from hcp Ru (space group P6_3/mmc), fcc Mn (space group Fm-3m, not its usual form) and Si (space group Fd-3m)."]}}, {"method": "BLYP", "program": "our DFT code", "values": {"formation energy": -0.308}, "magnetic_order": "antiferromagnetic", "vCPU_hours": 0.21, "longest_run": "Our DFT code, BLYP single point with band energies (8 atoms, 864 k-points, bands at 213 k-points, spin-polarised): 22 s on 16 vCPUs (AMD EPYC)"}, {"method": "PBE", "program": "VASP 6.6.1", "values": {"formation energy": -0.45}, "magnetic_order": "antiferromagnetic"}, {"method": "PBE", "program": "our DFT code", "values": {"formation energy": -0.45}, "magnetic_order": "antiferromagnetic", "vCPU_hours": 0.21, "longest_run": "Our DFT code, PBE single point (8 atoms, 432 k-points, spin-polarised, light settings): 19 s on 4 vCPUs (Intel Xeon)"}, {"method": "PBEsol", "program": "our DFT code", "values": {"formation energy": -0.451}, "magnetic_order": "antiferromagnetic", "vCPU_hours": 0.23, "longest_run": "Our DFT code, PBEsol single point (16 atoms, 216 k-points, spin-polarised, light settings): 31 s on 4 vCPUs (Intel Xeon)"}, {"method": "PBEsol", "program": "VASP 6.6.1", "values": {"formation energy": -0.451}, "magnetic_order": "antiferromagnetic"}, {"method": "revPBE", "program": "our DFT code", "values": {"formation energy": -0.464}, "magnetic_order": "antiferromagnetic", "vCPU_hours": 0.21, "longest_run": "Our DFT code, revPBE single point (16 atoms, 216 k-points, spin-polarised, light settings): 32 s on 4 vCPUs (Intel Xeon)"}, {"method": "RPBE", "program": "our DFT code", "values": {"formation energy": -0.468}, "magnetic_order": "antiferromagnetic", "vCPU_hours": 0.17, "longest_run": "Our DFT code, RPBE relaxation (8 atoms, 392 k-points, spin-polarised, 4 steps): 12 s on 16 vCPUs (AMD EPYC)"}], "GGAs with dispersion forces": [{"method": "BEEF-vdW", "program": "VASP 6.6.1", "values": {"formation energy": -0.494}, "magnetic_order": "antiferromagnetic"}, {"method": "optB86b-vdW", "program": "VASP 6.6.1", "values": {"formation energy": -0.437}, "magnetic_order": "antiferromagnetic"}, {"method": "optB88-vdW", "program": "VASP 6.6.1", "values": {"formation energy": -0.39}, "magnetic_order": "antiferromagnetic"}, {"method": "PBE+D3", "program": "our DFT code", "values": {"formation energy": -0.506}, "magnetic_order": "antiferromagnetic", "vCPU_hours": 0.2, "longest_run": "Our DFT code, PBE+D3 single point (16 atoms, 216 k-points, spin-polarised, light settings): 30 s on 4 vCPUs (Intel Xeon)"}, {"method": "rev-vdW-DF2", "program": "VASP 6.6.1", "values": {"formation energy": -0.431}, "magnetic_order": "antiferromagnetic"}, {"method": "revPBE+D3", "program": "our DFT code", "values": {"formation energy": -0.555}, "magnetic_order": "antiferromagnetic", "vCPU_hours": 0.16, "longest_run": "Our DFT code, revPBE+D3 single point with band energies (8 atoms, 864 k-points, bands at 213 k-points, spin-polarised): 15 s on 16 vCPUs (AMD EPYC)"}, {"method": "rVV10", "program": "VASP 6.6.1", "values": {"formation energy": -0.386}, "magnetic_order": "antiferromagnetic"}, {"method": "vdW-DF-cx", "program": "VASP 6.6.1", "values": {"formation energy": -0.457}, "magnetic_order": "antiferromagnetic", "notes_on_the_results": {"notes": ["Its formation energy is from hcp Ru (space group P6_3/mmc), antiferromagnetic fcc Mn (space group Fm-3m, not its usual form) and Si (space group Fd-3m)."]}}, {"method": "vdW-DF2", "program": "VASP 6.6.1", "values": {"formation energy": -0.279}, "magnetic_order": "antiferromagnetic"}, {"method": "vdW-DF3-opt2", "program": "VASP 6.6.1", "values": {"formation energy": -0.43}, "magnetic_order": "antiferromagnetic", "notes_on_the_results": {"notes": ["Its formation energy is from hcp Ru (space group P6_3/mmc), antiferromagnetic fcc Mn (space group Fm-3m, not its usual form) and Si (space group Fd-3m)."]}}, {"method": "BEEF-vdW, with its ensemble's spread", "program": "VASP 6.6.1", "relaxed_again_from": "r²SCAN", "magnetic_order_of_its_ground_state": "antiferromagnetic", "uncertainty_of_the_calculation": {"formation energy": 0.13}, "values": {"formation energy": -0.494}}], "meta-GGAs": [{"method": "LAK", "program": "VASP 6.6.1", "values": {"formation energy": -0.557}, "magnetic_order": "antiferromagnetic"}, {"method": "MS2", "program": "VASP 6.6.1", "notes": ["In our tests on magnetic metals, MS2's runs in VASP on one structure settled in states up to 0.17 eV per atom apart."], "values": {"formation energy": -0.519}, "magnetic_order": "antiferromagnetic", "notes_on_the_results": {"notes": ["Its formation energy is from hcp Ru (space group P6_3/mmc), antiferromagnetic distorted δ-Mn (space group I4/mmm, not its usual form) and Si (space group Fd-3m)."]}}, {"method": "OFR2", "program": "VASP 6.6.1", "notes": ["In our tests this functional took one or more elements, which it isn't run on, to energies that seem too low by over 0.1 eV per atom. A compound could do the same."], "values": {"formation energy": -0.477}, "magnetic_order": "antiferromagnetic"}, {"method": "revTPSS", "program": "VASP 6.6.1", "notes": ["In our tests this functional took one or more elements, which it isn't run on, to energies that seem too low by over 0.1 eV per atom. A compound could do the same."], "values": {"formation energy": -0.554}, "magnetic_order": "antiferromagnetic"}, {"method": "r²SCAN", "program": "our DFT code", "values": {"formation energy": -0.57, "cohesive energy": 5.69}, "magnetic_order": "antiferromagnetic", "vCPU_hours": 0.17, "longest_run": "Our DFT code, r²SCAN single point with band energies (8 atoms, 864 k-points, bands at 213 k-points, spin-polarised): 14 s on 16 vCPUs (AMD EPYC)", "notes_on_the_results": {"notes": ["Its formation energy is from hcp Ru (space group P6_3/mmc), antiferromagnetic δ-Mn (space group Im-3m, lower in r²SCAN than its usual form) and Si (space group Fd-3m)."]}}, {"method": "r²SCAN", "program": "VASP 6.6.1", "values": {"formation energy": -0.565, "cohesive energy": 5.68}, "magnetic_order": "antiferromagnetic", "notes_on_the_results": {"notes": ["Its formation energy is from hcp Ru (space group P6_3/mmc), antiferromagnetic δ-Mn (space group Im-3m, lower in r²SCAN than its usual form) and Si (space group Fd-3m)."]}}, {"method": "r²SCAN", "program": "ABINIT 10.8.3", "values": {"formation energy": -0.566}, "magnetic_order": "antiferromagnetic", "notes_on_the_results": {"notes": ["Its formation energy is from hcp Ru (space group P6_3/mmc), antiferromagnetic δ-Mn (space group Im-3m, lower in r²SCAN than its usual form) and Si (space group Fd-3m)."]}}, {"method": "r²SCAN+D3", "program": "our DFT code", "values": {"formation energy": -0.6}, "magnetic_order": "antiferromagnetic", "vCPU_hours": 0.21, "longest_run": "Our DFT code, r²SCAN+D3 single point (8 atoms, 432 k-points, spin-polarised, light settings): 25 s on 4 vCPUs (Intel Xeon)"}, {"method": "r²SCAN+D4", "program": "our DFT code", "values": {"formation energy": -0.593}, "magnetic_order": "antiferromagnetic", "vCPU_hours": 0.25, "longest_run": "Our DFT code, r²SCAN+D4 single point with band energies (8 atoms, 864 k-points, bands at 213 k-points, spin-polarised): 18 s on 16 vCPUs (AMD EPYC)"}, {"method": "r²SCAN+rVV10", "program": "our DFT code", "values": {"formation energy": -0.58, "cohesive energy": 6.0}, "magnetic_order": "antiferromagnetic", "vCPU_hours": 0.29, "longest_run": "Our DFT code, r²SCAN+rVV10 single point (8 atoms, 864 k-points, spin-polarised): 20 s on 16 vCPUs (AMD EPYC)", "notes_on_the_results": {"notes": ["Its formation energy is from hcp Ru (space group P6_3/mmc), antiferromagnetic δ-Mn (space group Im-3m, lower in r²SCAN+rVV10 than its usual form) and Si (space group Fd-3m)."]}}, {"method": "SCAN", "program": "VASP 6.6.1", "values": {"formation energy": -0.597}, "magnetic_order": "antiferromagnetic"}], "hybrid functionals": [{"method": "B3LYP", "program": "our DFT code", "values": {"formation energy": -0.509}, "magnetic_order": "antiferromagnetic", "vCPU_hours": 5.7, "longest_run": "Our DFT code, B3LYP relaxation (8 atoms, 256 k-points, spin-polarised, 5 steps): 6.0 min on 16 vCPUs (AMD EPYC)"}, {"method": "HSE06", "program": "our DFT code", "values": {"formation energy": -0.618}, "magnetic_order": "antiferromagnetic", "vCPU_hours": 3.8, "longest_run": "Our DFT code, HSE06 relaxation (8 atoms, 256 k-points, spin-polarised, 4 steps): 5.5 min on 16 vCPUs (AMD EPYC)"}, {"method": "HSEsol", "program": "our DFT code", "values": {"formation energy": -0.658}, "magnetic_order": "antiferromagnetic", "vCPU_hours": 5.4, "longest_run": "Our DFT code, HSEsol relaxation (8 atoms, 256 k-points, spin-polarised, 5 steps): 7.9 min on 16 vCPUs (Intel Xeon)"}, {"method": "PBE0", "program": "our DFT code", "values": {"formation energy": -0.646}, "magnetic_order": "antiferromagnetic", "vCPU_hours": 5.8, "longest_run": "Our DFT code, PBE0 relaxation (8 atoms, 256 k-points, spin-polarised, 4 steps): 9.8 min on 16 vCPUs (AMD EPYC)"}, {"method": "r²SCAN0", "program": "our DFT code", "values": {"formation energy": -0.679}, "magnetic_order": "antiferromagnetic", "vCPU_hours": 5.3, "longest_run": "Our DFT code, r²SCAN0 relaxation (8 atoms, 256 k-points, spin-polarised, 5 steps): 6.6 min on 16 vCPUs (AMD EPYC)"}, {"method": "r²SCANh", "program": "our DFT code", "values": {"formation energy": -0.615}, "magnetic_order": "antiferromagnetic", "vCPU_hours": 3.7, "longest_run": "Our DFT code, r²SCANh relaxation (8 atoms, 256 k-points, spin-polarised, 4 steps): 5.7 min on 16 vCPUs (Intel Xeon)"}], "the RPA": [{"method": "RPA", "program": "VASP 6.6.1", "structure_from": "r²SCAN", "magnetic_order_of_its_ground_state": "antiferromagnetic", "qualified_as": {"formation energy": "from α-Mn"}, "uncertainty_of_the_calculation": {"formation energy": 0.04, "cohesive energy": 0.14}, "notes": ["In our two tests on magnetic alloys the RPA was no surer than r²SCAN.", "The RPA's orbitals, r²SCAN's and not PBEsol's, were chosen here partly because they matched measured energies and volumes slightly better, in tests that may have included this crystal."], "values": {"formation energy": -0.47, "cohesive energy": 5.49}}]}, "without_a_value": [{"methods": ["PBE+U in our DFT code"], "why": "Our set-up doesn't run it: PBE+U's Hubbard U and elements' energies were fitted to oxides, and don't hold in an alloy."}, {"methods": ["r²SCAN-L in VASP"], "why": "Our set-up doesn't run it."}, {"methods": ["AFQMC on cohesion, on r²SCAN in our DFT code"], "why": "Our set-up doesn't run it: As it's set up here, AFQMC walks closed shells at one k-point, so it takes only an insulator without moments, and this crystal isn't one."}, {"methods": ["diffusion Monte Carlo on cohesion, on r²SCAN in our DFT code"], "why": "Our set-up doesn't run it: As it's set up here, diffusion Monte Carlo takes only an insulator without moments, and this crystal isn't one."}], "notes_on_the_results": {"notes_on_several_methods": [{"methods": ["BLYP", "PBE", "PBEsol", "revPBE", "RPBE", "BEEF-vdW"], "note": "Its formation energy is from hcp Ru (space group P6_3/mmc), α-Mn (space group I-43m, taken as ferrimagnetic, unlike the real metal) and Si (space group Fd-3m)."}, {"methods": ["optB86b-vdW", "optB88-vdW", "PBE+D3", "rev-vdW-DF2", "revPBE+D3", "rVV10", "vdW-DF2", "OFR2", "revTPSS"], "note": "Its formation energy is from hcp Ru (space group P6_3/mmc), antiferromagnetic γ-Mn (space group I4/mmm, not its usual form) and Si (space group Fd-3m)."}, {"methods": ["LAK", "r²SCAN+D3", "r²SCAN+D4", "SCAN", "B3LYP", "HSE06", "HSEsol", "PBE0", "r²SCAN0", "r²SCANh"], "note": "Its formation energy is from hcp Ru (space group P6_3/mmc), antiferromagnetic δ-Mn (space group Im-3m, not its usual form) and Si (space group Fd-3m)."}]}}